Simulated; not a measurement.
{"title": "Diffusion of In through ZrN, by N vacancies", "series": ["Guests in ZrN, on the N site", "In in conducting nitrides, on a non-metal's site"], "method": "Plane-wave PAW DFT in our DFT code, in a neutral periodic cell of the ideal crystal, of fixed size, at 0 K, with no zero-point energy or spin–orbit coupling. The learned potential PET-OMat-S 1.0 proposed starting structures, and gives none of the values. r²SCAN relaxed them with quicker settings: a 2×2×2 k-mesh, a smearing of 0.2 eV, coarser grids, larger cores for a host's late metals, and plane waves that fade out around 390 eV. r²SCAN's energies are single points at those structures, on a 6×6×6 mesh (interpolated from a coarser one) with that cutoff at 510 eV and a search for lower electronic and magnetic states, and are extrapolated from a smearing of 0.1 eV to none. PBEsol, RPBE and optB86b-vdW gave single points on the coarse mesh, with spin only where r²SCAN has moments and with those structures stretched to each one's own lattice, and take r²SCAN's correction for the mesh.", "search": "The potential found 4 forms and tried 49 paths between them. r²SCAN then made 6 relaxations, screened the saddles that could matter by single points, and made 6 climbing-image elastic bands, from bent starts. No saddle's vibrations were calculated. The search allows one vacancy, within 5.9 Å of the guest, and at most one host atom on a wrong site, so it leaves out clusters of vacancies. This is diffusion through the perfect lattice, while in a real film grain boundaries are often much faster.", "definitions": "The migration barrier is the highest saddle of the lowest path found on which the guest can travel without end, over the defect's lowest form. The pair has to travel as a whole, so the vacancy must also get round the guest, or leave it and come back. A binding energy is positive where the two attract. The activation energies are the highest saddle over the lone guest on its site, with and without the cost of making the vacancy, and hold at low temperature while few guests are paired. But where a vacancy costs less than the binding energy, most guests on these sites are paired in equilibrium, so the one with equilibrium vacancies counts from the pair, and equals the migration barrier. Clusters aren't allowed for. A guest that prefers another sort of site has to pay that difference too. A removed host atom goes to a reservoir at either of two limits. Each is where the host meets that pure element (hexagonal close-packed Zr; N₂ gas) or, if that comes first, where the other element's vacancies cost nothing. Each method has its own limits, which are named as in r²SCAN. These are outer bounds, which ignore antisites, the host's other compounds and any that the guest would form. A relaxation volume is by how much the defect would swell a free crystal, and directions are on the conventional cell's three axes.", "known_errors": "Against measurements, the main method's activation energies with equilibrium vacancies, taken at a pure element's chemical potential or midway between the two and not at these records' narrower limits, were 51% off on average (2.25 eV, and at worst 101% too high, for Mo in MoSi₂) for 10 cases in TiC, ZrC, NbC, NiAl, MoSi₂, TiSi₂, CoSi₂ and TiN, and 9 were too high. That misses our mark for the values. The other functionals erred alike. The cell's size and the search's limits explain a part. The rest, which wasn't tested, is probably that real samples are off stoichiometry, and diffuse by clusters of defects or along boundaries. So diffusion in a real film may be many decades faster. The barrier wasn't checked apart from the other terms. In tests, a final mesh 1.6 times as dense moved 9 barriers by 0.01 eV on average (0.4% of their size, and 0.03 eV at most), and 21 vacancies' formation energies by 0.03 eV on average (1.4% of their size, and 0.13 eV at most). Cells of twice the size moved 14 barriers by 0.09 eV on average (3.0% of their size, and 0.39 eV at most), and 12 vacancies' formation energies by 0.07 eV on average (2.3% of their size, and 0.29 eV at most). VASP in our DFT code's place moved 7 barriers by 0.01 eV on average (0.3% of their size, and 0.02 eV at most), and 4 vacancies' formation energies by 0.01 eV on average (0.3% of their size, and 0.02 eV at most). The search can miss a lower path or form. Of 53 routes that a test searched again, twice as hard and with other potentials, 4 ended with a saddle or a resting form over 0.1 eV lower, and 2 with one that much higher, by up to 23% of the barrier. Binding energies are less sure in proportion. The denser mesh moved 7 of them by 0.03 eV on average (9% of their size, and 0.06 eV at most), and the larger cells moved 10 by 0.04 eV (10%, and 0.14 eV at most).", "host": {"name": "ZrN", "structure": "rock salt", "space_group": "Fm-3m (225)", "r²SCAN lattice constants, Å": [4.586, 4.586, 4.586], "r²SCAN bulk modulus, GPa": 262, "supercell": "128 sites, at least 12.97 Å from their images", "formation energy, eV per atom": {"r²SCAN": -1.94, "PBEsol": -1.94, "RPBE": -1.54, "optB86b-vdW": -1.95}, "r²SCAN mean Bader charges, e": {"Zr": 1.98, "N": -1.98}, "r²SCAN chemical potentials, in eV from the pure elements'": {"Zr-rich (where N vacancies cost nothing)": {"Zr": -0.4, "N": -3.48}, "N-rich (where Zr vacancies cost nothing)": {"Zr": -2.62, "N": -1.26}}}, "values": {"migration barrier, eV": {"r²SCAN": 3.18, "PBEsol": 3.17, "RPBE": 2.91, "optB86b-vdW": 3.19}, "vacancy's formation energy, eV": {"against pure N": {"r²SCAN": 3.48, "PBEsol": 3.4, "RPBE": 2.63, "optB86b-vdW": 3.5}, "Zr-rich (where N vacancies cost nothing)": {"r²SCAN": 0.0, "PBEsol": 0.0, "RPBE": 0.0, "optB86b-vdW": 0.0}, "N-rich (where Zr vacancies cost nothing)": {"r²SCAN": 2.22, "PBEsol": 2.97, "RPBE": 1.97, "optB86b-vdW": 2.82}}, "activation energy with equilibrium vacancies, eV": {"Zr-rich (where N vacancies cost nothing)": {"r²SCAN": 3.18, "PBEsol": 3.17, "RPBE": 2.91, "optB86b-vdW": 3.19}, "N-rich (where Zr vacancies cost nothing)": {"r²SCAN": 5.18, "PBEsol": 5.96, "RPBE": 4.68, "optB86b-vdW": 5.82}}, "binding energy of the lowest pair, eV": {"r²SCAN": 0.22, "PBEsol": 0.19, "RPBE": 0.2, "optB86b-vdW": 0.18}, "activation energy at a fixed concentration of vacancies, eV": {"r²SCAN": 2.96, "PBEsol": 2.99, "RPBE": 2.71, "optB86b-vdW": 3.0}, "r²SCAN binding energy of a pair 5.62 Å apart, partly with the quicker settings, eV": 0.03, "the path's highest hop that moves the guest": {"in which": "the guest moves 2.98 Å", "its top over the lowest pair, eV": {"r²SCAN": 2.27, "PBEsol": 2.33, "RPBE": 2.15, "optB86b-vdW": 2.3}}, "directions": "That barrier is for travel in all three dimensions.", "agreement": "r²SCAN, PBEsol, RPBE and optB86b-vdW put the migration barrier from 2.91 to 3.19 eV, a spread of 9% of r²SCAN's value."}, "rates": {"about": "Each is log₁₀ of a rate in s⁻¹, as ν exp(−E/kT) with that functional's energy. ν is 18 THz, the frequency in a sine-shaped well of the limiting hop's r²SCAN height, length and mass. That leaves out the entropy and the number of equivalent hops, which can add two or more decades, and an error of 0.1 eV is 0.75 decades at 400 °C.", "one pair's passages over the highest saddle": {"100 °C": {"r²SCAN": -29.7, "PBEsol": -29.6, "RPBE": -26.0, "optB86b-vdW": -29.8}, "400 °C": {"r²SCAN": -10.6, "PBEsol": -10.5, "RPBE": -8.5, "optB86b-vdW": -10.6}, "800 °C": {"r²SCAN": -1.7, "PBEsol": -1.6, "RPBE": -0.4, "optB86b-vdW": -1.7}}}, "the lowest form, in r²SCAN": {"form": "The guest is on a site of N, 0.13 Å from its centre. Empty site: N (3.1 Å from the guest).", "guest's nearest atoms' distances, Å": {"Zr": [2.52, 2.52, 2.55, 2.55, 2.59, 2.59], "N": [3.25, 3.25, 3.25, 3.25]}, "guest's Bader charge, e": -1.44, "guest's Bader volume, Å³": 22.2, "guest's moment, μB": 0.0, "relaxation volume, Å³": 22.2, "atoms around the guest (x y z from it, Å)": "Zr -0.01 2.51 -0.21; Zr -0.01 -0.21 2.51; Zr -2.55 -0.11 -0.11; Zr 2.55 -0.11 -0.11; Zr 0.00 -0.10 -2.59; Zr 0.00 -2.59 -0.10; N 2.34 -0.12 2.25; N 2.34 2.25 -0.12; N -2.35 -0.11 2.25; N -2.35 2.25 -0.11; N 0.00 -2.45 2.25; N 0.00 2.25 -2.45; N 2.33 -2.42 -0.09; N 2.33 -0.09 -2.42; N -2.33 -2.42 -0.09; N -2.33 -0.09 -2.42; N 0.00 -2.41 -2.41"}, "the highest saddle, in r²SCAN": {"on a hop in which": "an atom of N moves 1.89 Å", "that atom's nearest atoms' distances, Å": {"Zr": [1.97, 2.01, 2.05, 2.54], "N": [2.55]}, "guest's nearest atoms' distances, Å": {"Zr": [2.5, 2.52, 2.53, 2.61, 2.61, 2.66], "N": [3.15, 3.19]}, "guest's Bader charge, e": -1.47, "guest's Bader volume, Å³": 23.0, "guest's moment, μB": 0.0, "relaxation volume, Å³": 30.0, "atoms around the guest (x y z from it, Å)": "Zr -0.37 -0.34 2.45; Zr 2.49 -0.13 -0.36; Zr -0.16 2.50 -0.36; Zr -0.15 -2.59 -0.22; Zr -2.60 -0.11 -0.21; Zr -0.14 -0.11 -2.66; N 0.67 1.36 2.76; N 2.24 2.25 -0.26; N 2.21 -2.44 -0.22; N -0.16 -2.54 2.14; N -2.53 -0.14 2.16; N -2.47 2.23 -0.22; N 2.20 -0.09 -2.56; N -0.12 2.23 -2.55; N -2.46 -2.44 -0.20; N -0.11 -2.42 -2.52"}, "path": {"about": "Energies here are r²SCAN's with the quicker settings, over form A, which is the lowest with the final ones. These hops can be repeated without end, and each round advances the guest by 1.62 Å along [1 1 0] on average.", "forms": {"A": {"energy, eV": 0.0, "form": "The guest is on a site of N, 0.13 Å from its centre. Empty site: N (3.1 Å from the guest)."}, "B": {"energy, eV": 2.88, "form": "The guest is on a site of N, 0.29 Å from its centre. Empty or shared sites: N (3.0 Å from the guest), N (3.0 Å from the guest). An atom of N (3.3 Å from the guest) lies off the sites, 1.97 Å from an atom of Zr."}}, "hops": [{"from": "A", "to": "B", "in which": "an atom of N moves 1.89 Å", "top, eV": 3.25}, {"from": "B", "to": "A", "in which": "an atom of N moves 1.89 Å", "top, eV": 3.25}, {"from": "A", "to": "A", "in which": "the guest moves 2.98 Å", "top, eV": 2.34}]}, "run_times": ["r²SCAN relaxation of the perfect supercell, in our DFT code (128 atoms): 57 s on 16 vCPUs (AMD EPYC).", "r²SCAN single points at the full cutoff, on the fine mesh with a search for lower electronic states, and on the coarse mesh, in our DFT code, 2 runs (127 to 128 atoms): 750 to 1,172 s each on 16 vCPUs (AMD EPYC, Intel Xeon).", "single points in PBEsol, RPBE, optB86b-vdW, in our DFT code, 2 runs (127 to 128 atoms): 121 to 138 s each on 8 vCPUs (AMD EPYC).", "relaxations of a reference crystal or molecule in each functional, in our DFT code, 8 runs (2 atoms): 6 to 19 s each on 8 vCPUs (AMD EPYC).", "a search for forms and paths with the learned potential PET-OMat-S 1.0, which only proposes structures (127 atoms): 664 s on 8 vCPUs (Intel Xeon).", "a stretch of the search for the lowest path, which is many r²SCAN relaxations and elastic bands, in our DFT code (127 atoms): 92 s on one H100.", "r²SCAN single points at the full cutoff, on the fine mesh with a search for lower electronic states, and on the coarse mesh, in our DFT code, 5 runs (127 to 128 atoms): 34 to 47 s each on one H100.", "single points in PBEsol, RPBE, optB86b-vdW, in our DFT code, 2 runs (127 to 128 atoms): 20 to 26 s each on one H100.", "a search for single sites' forms with the learned potential PET-OMat-S 1.0, which only proposes structures, 2 runs (127 to 128 atoms): 64 to 353 s each on 4 vCPUs (AMD EPYC, Intel Xeon).", "r²SCAN relaxations of one site, in our DFT code, 2 runs (127 to 128 atoms): 57 to 354 s each on 8 vCPUs (AMD EPYC, Intel Xeon)."]}